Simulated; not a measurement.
{"material": "amorphous SiO₂/largely crystalline HfO₂ with an oxide layer of 75% Sn and 25% Ge", "family": "dipole layers between amorphous silica and largely crystalline hafnia", "design": {"dopant": "Sn", "codopant": "Ge", "share": 25}, "added_cations_1e14_per_cm2": {"Ge": 1.81, "Sn": 5.44}, "method": "Learned potentials made this structure. NEP89 quenched the two films, and PET-MAD relaxed them, and then, with every mass set to 25 u, melted the middle of the stack at 5000 K, held it at 3200 K for 4.5 ps, cooled it to 1400 K in 9 ps and then to 100 K, and relaxed it. r²SCAN at 500 eV (PAW, Γ point, dipole correction) then relaxed it for up to 12 steps, towards 0.12 eV/Å. Atoms tagged 0 stayed where the potentials put them, and those tagged 2 moved as one body. The undoped stacks' and crystalline oxides' values were calculated beforehand in the DFT code, with the same PAW files. A threshold shift is the vacuum step of a blank, which is the same stack with a layer of HfO₂, less this stack's.", "check_against_measurements": "This method missed its check: for six elements, differences between mean shifts were 0.32 V off, where 0.25 was allowed and predicting no change gives 0.44. That supports a large change's direction, and not its size. The other quantities are unchecked. No measured shift was compared for Ge. No measured shift was compared for Sn.", "limits": "There is no silicon channel, gate metal or fixed charge, and the layer was put at the interface by hand. The potentials have no explicit long-range electrostatics. PET-MAD's energies favour large dipoles more than r²SCAN's do, so it probably exaggerates differences between layers. The slab's free faces can set its gap. The melt's height is fixed by an assumed volume for each oxide, which the added thickness mostly repeats.", "note": "This is one small glass. Its step scatters from glass to glass by 0.6 to 1.2 V, depending on the layer, so only the mean of many is a prediction. A state's shares are as the DFT code divides it among the atoms, and another division would give other shares.", "zero_of_the_shifts": "The blank only adds HfO₂ to HfO₂, which should shift nothing, yet its vacuum step lies 0.26 ± 0.05 V from that of the stack with no layer, for an unknown cause. So the zero of these shifts is unsure by about that much, and those from the blank were mostly more negative than the measured ones.", "threshold_shift_of_all_cells_V": {"mean": 0.03, "standard_error": 0.074, "cells": 123, "mean_from_the_stack_with_no_layer": 0.295}, "r2SCAN": {"vacuum_step_hafnia_less_silica_eV": -1.468, "slab_gap_eV": 1.924, "highest_filled_state_shares": {"O": 0.96, "Si": 0.0, "Hf": 0.03, "Sn": 0.01, "Ge": 0.0}, "lowest_empty_state_shares": {"O": 0.54, "Si": 0.02, "Hf": 0.02, "Sn": 0.41, "Ge": 0.01}, "threshold_shift_V": 0.006, "largest_force_left_eV_per_angstrom": 0.654, "dopants": {"Ge": {"effective_coordination_number": 3.9, "oxygen_bond_angstrom": 1.755, "share_of_its_oxygens_on_Si": 0.12, "share_of_its_oxygens_on_Hf": 0.62}, "Sn": {"effective_coordination_number": 4.8, "oxygen_bond_angstrom": 2.03, "share_of_its_oxygens_on_Si": 0.24, "share_of_its_oxygens_on_Hf": 0.6}}, "Si_O_Si_bridges": 44, "oxygens_on_one_Si": 8, "O_O_bonds": 0}, "structure_from_the_learned_potentials": {"cell_angstrom": [10.5, 10.5, 29.0], "elements": "O Si O O O O O O O O O O O Si Si Si O O Si Si O O O O Si Si O Si Si O Si O Si O O O O Si O Si Si O O O Si O O O O O Si O O O O O O O Si O Si O Si O O Si Si Si Si O O O Hf O O Hf Hf O O O O O O O O O O O O Hf O O O Hf O Hf O O O O O O Hf O Hf O O Hf Hf Hf O O Hf O O O Hf Hf O O O O Hf O Hf Hf O Hf O Hf O Hf O O Hf Hf O O O Hf O O O Hf Sn O O O O O Sn O O O O O Sn Ge Sn Sn Ge O O O O O O Sn", "tags": "011001110001000011001101111100011001001110000010100101100001111000110011111211222221112122211112112122211122112122221122112121221122211222111212111111111111111111111111", "positions_angstrom": [[9.02, 7.674, 6.013], [8.166, 7.707, 13.209], [3.375, 7.701, 10.396], [6.569, 7.898, 8.623], [5.704, 0.952, 7.665], [2.745, 8.567, 12.665], [7.134, 6.621, 12.622], [2.742, 1.698, 9.63], [7.184, 9.766, 6.075], [5.627, 4.313, 5.447], [6.888, 3.154, 7.332], [1.095, 2.961, 11.101], [9.786, 10.264, 5.973], [10.114, 6.482, 6.351], [3.222, 9.884, 6.293], [6.782, 3.162, 5.704], [10.323, 2.483, 14.062], [9.64, 7.454, 12.581], [4.653, 4.762, 6.713], [9.652, 3.538, 5.988], [5.692, 6.222, 10.333], [0.749, 7.564, 10.438], [3.261, 10.345, 7.845], [5.804, 2.713, 9.739], [5.847, 5.939, 11.92], [2.092, 6.862, 9.883], [2.047, 9.864, 10.168], [9.937, 8.09, 11.125], [9.175, 4.836, 8.61], [6.327, 1.685, 5.213], [5.993, 0.391, 6.141], [7.452, 10.026, 10.29], [3.156, 9.136, 11.161], [0.166, 2.249, 5.846], [3.303, 5.57, 6.288], [8.634, 7.696, 10.214], [5.41, 5.811, 7.679], [2.508, 6.942, 6.705], [4.414, 10.101, 11.419], [5.361, 3.027, 11.308], [7.784, 8.752, 9.317], [2.224, 7.022, 8.298], [3.272, 8.268, 6.213], [9.987, 6.098, 7.943], [8.67, 9.215, 6.504], [1.891, 0.118, 5.672], [9.86, 9.715, 11.269], [4.352, 3.371, 7.549], [8.423, 1.222, 12.266], [10.084, 5.055, 5.541], [0.534, 0.724, 6.375], [9.847, 4.529, 10.032], [1.067, 7.062, 5.994], [2.583, 1.348, 12.479], [6.07, 4.335, 11.954], [8.748, 9.251, 8.125], [8.274, 3.358, 5.132], [9.363, 3.619, 7.571], [5.638, 2.512, 8.138], [3.771, 3.34, 11.29], [8.36, 10.248, 11.657], [4.554, 6.535, 12.676], [0.638, 4.508, 11.028], [4.597, 10.316, 5.573], [0.81, 0.624, 8.005], [6.348, 6.304, 8.878], [2.55, 2.298, 11.135], [3.953, 7.818, 13.503], [2.168, 0.381, 8.895], [7.698, 5.417, 8.874], [7.746, 9.228, 12.788], [1.891, 5.323, 10.324], [2.036, 2.352, 19.382], [5.111, 8.927, 13.812], [10.092, 5.757, 19.728], [1.894, 0.711, 23.436], [8.863, 3.996, 19.535], [2.149, 0.427, 18.87], [3.643, 7.11, 23.867], [3.643, 9.917, 23.808], [7.142, 9.919, 23.816], [7.145, 1.86, 23.866], [3.644, 4.668, 23.813], [8.639, 7.296, 17.547], [7.304, 8.657, 20.263], [3.571, 8.915, 20.2], [8.883, 4.714, 21.86], [5.71, 1.847, 12.338], [8.892, 7.436, 22.052], [8.892, 0.714, 23.438], [5.392, 9.962, 21.854], [0.458, 3.394, 20.24], [3.622, 0.739, 14.926], [5.43, 9.341, 19.61], [8.092, 9.947, 18.085], [1.894, 5.962, 23.44], [9.197, 1.918, 19.253], [0.698, 10.299, 14.496], [8.882, 9.963, 21.854], [3.574, 5.786, 20.216], [7.141, 4.67, 23.821], [5.392, 4.714, 21.859], [5.394, 0.713, 23.44], [3.199, 8.947, 17.31], [4.423, 7.396, 16.699], [7.973, 3.574, 14.901], [3.643, 1.858, 23.866], [0.144, 3.299, 22.34], [3.276, 0.415, 16.932], [1.694, 5.444, 19.697], [1.891, 4.71, 21.858], [2.143, 3.491, 14.948], [3.645, 8.548, 22.337], [1.894, 2.183, 22.048], [5.394, 7.435, 22.054], [1.891, 9.959, 21.853], [3.349, 3.938, 16.524], [8.862, 7.312, 19.468], [0.141, 9.918, 23.806], [0.144, 7.11, 23.866], [8.377, 4.315, 17.702], [7.018, 3.321, 20.228], [0.144, 8.547, 22.336], [3.76, 2.773, 20.227], [7.143, 3.304, 22.343], [5.578, 2.291, 19.081], [7.145, 7.112, 23.868], [3.644, 3.299, 22.34], [10.37, 8.822, 20.118], [6.969, 0.2, 16.66], [0.145, 1.859, 23.865], [8.892, 5.964, 23.443], [5.396, 2.186, 22.054], [5.49, 4.251, 18.348], [8.531, 0.223, 19.813], [5.394, 5.963, 23.444], [8.894, 2.187, 22.052], [0.142, 4.668, 23.811], [3.539, 5.776, 17.157], [5.464, 5.673, 19.728], [7.486, 5.946, 19.918], [1.893, 7.433, 22.05], [1.584, 7.091, 18.72], [7.143, 8.552, 22.34], [4.948, 0.323, 13.302], [6.283, 8.726, 16.379], [0.315, 4.992, 12.505], [1.93, 4.018, 18.261], [5.145, 0.124, 17.997], [0.294, 9.391, 17.427], [1.676, 1.58, 14.268], [5.049, 3.732, 15.651], [6.596, 0.718, 19.973], [6.314, 6.112, 16.261], [3.688, 2.247, 17.732], [5.374, 7.476, 18.712], [1.678, 8.982, 18.968], [7.491, 7.413, 16.284], [6.806, 4.042, 16.494], [8.367, 1.797, 14.154], [0.106, 10.494, 16.135], [8.922, 0.597, 15.826], [1.397, 1.267, 16.452], [6.666, 2.092, 17.35], [3.518, 7.281, 14.942], [6.6, 0.753, 14.669], [8.374, 7.576, 14.801], [0.084, 4.568, 14.484]]}, "structure_after_r2SCAN": {"cell_angstrom": [10.5, 10.5, 29.0], "elements": "O Si O O O O O O O O O O O Si Si Si O O Si Si O O O O Si Si O Si Si O Si O Si O O O O Si O Si Si O O O Si O O O O O Si O O O O O O O Si O Si O Si O O Si Si Si Si O O O Hf O O Hf Hf O O O O O O O O O O O O Hf O O O Hf O Hf O O O O O O Hf O Hf O O Hf Hf Hf O O Hf O O O Hf Hf O O O O Hf O Hf Hf O Hf O Hf O Hf O O Hf Hf O O O Hf O O O Hf Sn O O O O O Sn O O O O O Sn Ge Sn Sn Ge O O O O O O Sn", "tags": "011001110001000011001101111100011001001110000010100101100001111000110011111211222221112122211112112122211122112122221122112121221122211222111212111111111111111111111111", "positions_angstrom": [[9.02, 7.674, 6.013], [8.113, 7.74, 13.139], [3.37, 7.664, 10.388], [6.569, 7.898, 8.623], [5.704, 0.952, 7.665], [2.795, 8.68, 12.6], [7.079, 6.682, 12.517], [2.65, 1.743, 9.615], [7.184, 9.766, 6.075], [5.627, 4.313, 5.447], [6.888, 3.154, 7.332], [1.099, 3.006, 11.276], [9.786, 10.264, 5.973], [10.114, 6.482, 6.351], [3.222, 9.884, 6.293], [6.782, 3.162, 5.704], [10.336, 1.761, 13.604], [9.607, 7.492, 12.551], [4.653, 4.762, 6.713], [9.652, 3.538, 5.988], [5.634, 6.191, 10.301], [0.737, 7.61, 10.42], [3.261, 10.345, 7.845], [5.783, 2.716, 9.745], [5.799, 5.929, 11.88], [2.061, 6.873, 9.876], [2.052, 9.857, 10.145], [9.917, 8.127, 11.096], [9.175, 4.836, 8.61], [6.327, 1.685, 5.213], [5.993, 0.391, 6.141], [7.372, 10.006, 10.208], [3.204, 9.137, 11.06], [0.166, 2.249, 5.846], [3.303, 5.57, 6.288], [8.619, 7.707, 10.203], [5.41, 5.811, 7.679], [2.508, 6.942, 6.705], [4.486, 10.08, 11.242], [5.338, 3.029, 11.3], [7.773, 8.737, 9.277], [2.224, 7.022, 8.298], [3.272, 8.268, 6.213], [9.987, 6.098, 7.943], [8.67, 9.215, 6.504], [1.891, 0.118, 5.672], [9.828, 9.759, 11.188], [4.352, 3.371, 7.549], [8.235, 1.264, 12.05], [10.084, 5.055, 5.541], [0.534, 0.724, 6.375], [9.835, 4.502, 10.043], [1.067, 7.062, 5.994], [2.599, 1.207, 12.365], [6.048, 4.331, 11.959], [8.748, 9.251, 8.125], [8.274, 3.358, 5.132], [9.363, 3.619, 7.571], [5.638, 2.512, 8.138], [3.742, 3.334, 11.303], [8.305, 10.265, 11.51], [4.484, 6.469, 12.652], [0.582, 4.518, 11.067], [4.597, 10.316, 5.573], [0.81, 0.624, 8.005], [6.348, 6.304, 8.878], [2.532, 2.296, 11.128], [3.968, 7.824, 13.41], [2.168, 0.381, 8.895], [7.698, 5.417, 8.874], [7.782, 9.308, 12.753], [1.823, 5.366, 10.44], [1.731, 2.075, 19.214], [5.214, 8.85, 13.592], [9.795, 5.464, 19.52], [1.574, 0.376, 23.236], [8.552, 3.741, 19.35], [1.812, 0.172, 18.627], [3.323, 6.775, 23.668], [3.323, 9.582, 23.608], [6.822, 9.584, 23.616], [6.825, 1.525, 23.666], [3.324, 4.332, 23.614], [8.328, 7.016, 17.406], [7.002, 8.37, 20.057], [3.257, 8.636, 20.011], [8.564, 4.379, 21.66], [5.631, 1.85, 12.345], [8.572, 7.1, 21.852], [8.573, 0.378, 23.238], [5.072, 9.627, 21.655], [0.138, 3.091, 20.022], [3.481, 0.434, 14.766], [5.129, 9.04, 19.45], [7.884, 9.726, 17.908], [1.574, 5.626, 23.24], [8.838, 1.667, 19.068], [0.492, 9.639, 14.304], [8.562, 9.627, 21.654], [3.276, 5.495, 20.029], [6.821, 4.334, 23.622], [5.072, 4.378, 21.659], [5.075, 0.377, 23.24], [2.947, 8.678, 17.262], [4.158, 7.146, 16.626], [8.481, 3.357, 14.603], [3.323, 1.523, 23.666], [-0.176, 2.963, 22.14], [3.046, 0.116, 16.81], [1.397, 5.154, 19.533], [1.571, 4.374, 21.658], [1.636, 3.335, 14.868], [3.325, 8.212, 22.137], [1.574, 1.848, 21.849], [5.074, 7.1, 21.855], [1.571, 9.623, 21.653], [3.025, 3.681, 16.335], [8.57, 7.033, 19.32], [-0.179, 9.582, 23.606], [-0.176, 6.775, 23.666], [8.075, 4.063, 17.472], [6.658, 3.079, 20.003], [-0.176, 8.212, 22.136], [3.469, 2.473, 20.034], [6.824, 2.968, 22.143], [5.26, 1.98, 18.925], [6.825, 6.776, 23.669], [3.324, 2.963, 22.14], [10.081, 8.518, 19.937], [6.734, -0.025, 16.549], [-0.175, 1.523, 23.665], [8.572, 5.629, 23.243], [5.076, 1.85, 21.854], [5.1, 4.02, 18.153], [8.232, -0.032, 19.675], [5.075, 5.628, 23.244], [8.574, 1.851, 21.852], [-0.178, 4.333, 23.611], [3.169, 5.529, 16.766], [5.178, 5.34, 19.663], [7.205, 5.641, 19.718], [1.574, 7.097, 21.851], [1.343, 6.794, 18.566], [6.823, 8.217, 22.14], [4.91, 0.236, 13.139], [6.01, 8.52, 16.272], [0.096, 4.944, 12.57], [1.684, 3.742, 18.075], [4.898, -0.124, 17.842], [0.04, 8.99, 17.271], [1.569, 0.816, 14.009], [4.786, 3.469, 15.447], [6.294, 0.433, 19.808], [6.056, 5.91, 16.032], [3.397, 1.966, 17.536], [5.078, 7.155, 18.582], [1.402, 8.689, 18.837], [7.225, 7.229, 16.129], [6.384, 3.887, 16.508], [8.278, 1.404, 13.997], [-0.112, 10.005, 15.927], [8.765, 0.266, 15.646], [1.174, 0.833, 16.095], [6.373, 1.877, 17.185], [3.425, 7.422, 14.843], [6.474, 0.671, 14.566], [8.211, 7.552, 14.741], [-0.131, 3.688, 14.049]]}, "run_times": ["melt and quench of 2 cells with the learned potential PET-MAD, 64 runs (168 atoms): 3,478 to 8,667 s each on 4 vCPUs (AMD EPYC).", "r²SCAN relaxation, 128 runs (168 atoms): 98 to 833 s each on 16 vCPUs (AMD EPYC, Intel Xeon).", "HSE06 single point, 4 runs (168 atoms): 520 to 907 s each on 16 vCPUs (AMD EPYC, Intel Xeon)."]}